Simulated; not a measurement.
{"formula": "LaMg6Ni6", "space_group": "Immm", "property": "orbital make-up of the electronic states", "method": {"name": "r²SCAN, with Löwdin's projections of the states", "program": "our DFT code", "known_error": "In our tests on 61 crystals, our DFT code and VASP agreed within 0.05 eV on a centre and 1 point on a share nine times in ten, but another choice of orbitals often changes a share by 10 to 60% of itself, and typically moves a centre by 0.1 eV, or by 0.3 for an early metal's d and 0.7 for a metal's p."}, "notes": ["Our DFT code projects the states on free atoms' orbitals, made orthogonal by Löwdin's method, and our own script averages over energy, so counts and shares are approximate.", "A shell's centre is the mean energy of the middle 80% of its filled states, over all its element's atoms, and its marks are the means around their 10% and 90% points. Its count includes its share of the bonds, so a formally empty shell has one too.", "Energies are from the Fermi level, and states are counted down to −12 eV, or −17 for La 5d. A shell may have gaps between its marks, so its centre is a mean and needn't be a level. Weight in a distant band can pull a mark far out, and the centre too.", "Densities of states are of both spins, and are converged to about 5%, except beside narrow peaks and in dips. Those at the Fermi level are averaged over about 0.1 eV, so beside a steep edge they take in its tail.", "The d shell of La is wide enough to take in part of the neighbours' states, so its weight in the filled states and at the Fermi level can be too high.", "The f shell of La is empty in the free atom, so its count is mixed in from other states, and its weight in the filled states and at the Fermi level depends much on the projection."], "caution": "Some of these results are doubtful; see the notes after them.", "values": {"filled_shells": {"La 5d": {"electrons_per_atom": 3.1, "centre_eV": -2.15, "lower_mark_eV": -4.4, "upper_mark_eV": -0.3}, "La 4f": {"electrons_per_atom": 0.2, "centre_eV": -1.52, "lower_mark_eV": -2.9, "upper_mark_eV": -0.3}, "Ni 3d": {"electrons_per_atom": 9.0, "centre_eV": -1.57, "lower_mark_eV": -2.7, "upper_mark_eV": -0.6}}, "states_at_the_fermi_level_per_eV_per_atom": 0.46, "mean_states_per_eV_per_atom_in_ranges_from_the_fermi_level": {"−1.5 to 0 eV": 1.51, "−0.3 to 0 eV": 0.63, "0 to 0.3 eV": 0.54, "0 to 1.5 eV": 0.52}, "shares_at_the_fermi_level_percent": {"Ni 3d": 47, "La 5d": 11, "La 4f": 1, "the rest": 40}, "states_at_the_fermi_level_per_eV_per_atom_of_its_element": {"La 5d": 0.68, "La 4f": 0.07, "Ni 3d": 0.48}}, "structure": {"cell": {"a": 5.114, "b": 8.826, "c": 9.037}, "sites": [["La", "2a", 0, 0, 0], ["Mg", "4g", 0, 0.3373, 0], ["Mg", "4i", 0, 0, 0.3497], ["Mg", "4j", 0.5, 0, 0.1962], ["Ni", "4h", 0, 0.2676, 0.5], ["Ni", "8k", 0.25, 0.25, 0.25]], "relaxed_in": "r²SCAN", "starting_structure": "a calculated one from the Alexandria database"}, "ground_state": {"method": "r²SCAN", "program": "our DFT code", "energy_above_hull_meV_per_atom": 73, "magnetic_order": "none"}, "notes_on_the_results": {"notes": ["Within 1.5 eV of the Fermi level the density of states, per eV and atom and averaged over about 0.1 eV, is highest (2.71) at −0.75 eV. It stays above half of that from −2.12 to −0.58 eV, which reaches beyond those 1.5 eV. Within 1.5 eV of the Fermi level it is lowest (0.37) at the upper end of that range.", "The rest of the states lies in shells that aren't named, such as most elements' outer s, or in no orbital, as between the atoms. At the Fermi level it is so large that the named shells are a poor description. Most metals' empty p shells aren't projected on, so their neighbours' counts and shares take in part of that weight."]}, "run_times": {"this_property": ["Our DFT code, r²SCAN single point with density of states (13 atoms, 8×8×8 k-mesh, 15×15×15 k-mesh for the density of states): 48 s on 16 vCPUs (AMD EPYC)."]}}